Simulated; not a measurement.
{"formula": "Hf6Zr2Fe", "space_group": "P-62m", "property": "altermagnetism and spin splitting", "method": {"name": "r²SCAN", "program": "dft", "known_error": "Its classing of a given order agreed with a second analysis for all 137 antiferromagnets in our tests, so it is as sure as the calculated order and structure."}, "notes": ["The values leave out spin–orbit coupling.", "The remaining notes are on the crystal's structure and ground state.", "r²SCAN puts the magnetic metals Cr, Fe and Co too low in energy beside many of their compounds, so one that has been made can seem unstable, most of all where that element is among its competing phases.", "r²SCAN can give a metal moments that are too large, or that the real one lacks, and can choose the wrong order."], "structure": {"cell": {"a": 8.245, "c": 3.254}, "sites": [["Hf", "3f", 0.2452, 0, 0], ["Hf", "3g", 0.62, 0, 0.5], ["Zr", "2c", "1/3", "2/3", 0], ["Fe", "1b", 0, 0, 0.5]], "relaxed_in": "r²SCAN", "starting_structure": "a calculated one from the Alexandria database"}, "values": {"is_altermagnet": false, "largest_spin_moment_within_a_sphere_μB": 1.13}, "ground_state": {"method": "r²SCAN", "program": "dft", "energy_above_hull_meV_per_atom": 102, "magnetic_order": "antiferromagnetic"}, "notes_on_the_results": {"notes": ["In the calculated order, spins are parallel out to 6.51 Å, and opposed in 2/3 of the Fe–Fe pairs at 8.24 Å and in 2/3 at 8.86 Å. The real crystal's pattern can be another.", "It isn't an altermagnet, since a translation takes one spin's atoms to the other's, which makes the two spins' bands the same at every k-point. None of the orders that were searched is one."]}}